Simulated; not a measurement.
{"formula": "NaBi(CO3)2", "space_group": "C2/c", "property": "band gap", "method": {"name": "HSE06, without phonons or spin–orbit coupling, but for the values that name the coupling", "program": "dft", "known_error": "In our tests on 56 compounds of Tl, Pb or Bi, HSE06 without spin–orbit coupling missed the measured gap by 0.5 eV on average, and was usually too wide."}, "notes": ["The change that spin–orbit coupling makes to the gap is from HSE06 made self-consistent with it.", "In our tests on 16 gaps under 4 eV, HSE06 with the coupling was 0.2 eV narrower than measured on average, and it can be 1 eV narrower in an ionic crystal.", "Coordinates of k are in the reciprocal axes of the conventional cell."], "caution": "The crystal's structure or ground state is in some doubt; see the notes after the results.", "structure": {"cell": {"a": 8.91, "b": 9.241, "c": 6.335, "beta": 108.29}, "sites": [["Na", "4e", 0, 0.0962, 0.25], ["Bi", "4e", 0, 0.6544, 0.25], ["C", "8f", 0.236, 0.381, 0.1946], ["O", "8f", 0.1258, 0.1467, 0.6667], ["O", "8f", 0.1387, 0.2763, 0.116], ["O", "8f", 0.1998, 0.4894, 0.6287]], "relaxed_in": "r²SCAN", "starting_structure": "a calculated one from the Alexandria database"}, "values": {"band_gap_eV": 5.45, "gap_type": "direct", "valence_top_at": "zone-boundary point k = (0, 1, 0)", "conduction_bottom_at": "zone-boundary point k = (0, 1, 0)", "least_direct_gap_eV": 5.45, "band_gap_with_spin_orbit_eV": 4.62, "gap_type_with_spin_orbit": "indirect", "least_direct_gap_with_spin_orbit_eV": 4.65}, "ground_state": {"method": "r²SCAN", "program": "dft", "energy_above_hull_meV_per_atom": 21, "band_gap_eV": 4.53, "band_gap_with_spin_orbit_eV": 3.73, "magnetic_order": "none"}, "notes_on_the_results": {"notes": ["The remaining notes are on the crystal's structure and ground state.", "The crystal's relaxation moved far from the starting structure.", "The crystal lies 21 meV per atom above another structure of this formula, one from our own calculations in space group P2_1."]}, "run_times": {"this_property": ["HSE06 single point with band energies, 2 runs (20 atoms): 11 s (18 k-points, bands at 3 k-points) and 18 s (3×3×3 k-mesh, bands at 8 k-points) on 16 vCPUs (AMD EPYC).", "HSE06+SOC single point with band energies (20 atoms, 18 k-points, bands at 3 k-points): 79 s on 16 vCPUs (AMD EPYC).", "Together these used 29 vCPU-minutes."]}}